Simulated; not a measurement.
{"property": "formation energy and charge levels of a defect in a 2D semiconductor or insulator", "host": "monolayer antimonene (buckled honeycomb)", "formula": "Sb", "defect": "As on a site of Sb", "symbol": "As_Sb", "series": ["Atoms on a site of Sb, in monolayer antimonene, with what is put in changing", "Monolayers with As on the site of an atom, with the host changing"], "method": "Plane-wave PAW DFT in our DFT code, on a free-standing monolayer that repeats only in its plane, with no symmetry and no vibrations. r²SCAN+rVV10 made 65 rough relaxations in a cell of 24 sites at one k-point, from different sites, remade bonds, random moves and net spins, and from the lowest neutral shapes among 120 relaxations in a learned potential. The search had no starts from the learned potential PET-MAD. In 3,051 other cases its starts gave a neutral form over 0.1 eV (4% of a typical gap) below the other first starts' in 1.0%, and such a form of another defect in 2.4%. That test covered only neutral states. r²SCAN+rVV10 relaxed the lowest few at each charge in the main cell of 72 sites at Γ, and HSE06, which has no dispersion here, relaxed the lowest few of those, and each charge's shape at the next. r²SCAN+rVV10 also tried HSE06's lowest. rev-vdW-DF2 relaxed only r²SCAN+rVV10's lowest, or failing that HSE06's. Each of these three functionals has its own lattice, which is held. Forces were brought under 0.025 eV/Å. The charges from −2 to +2 were tried. The screened hybrid is a single point on HSE06's structure. It is r²SCAN with a share of exact exchange that follows the sheet's calculated screening, from 7% at short range to 100% at long range. Spin–orbit coupling is only in the values that name it, which are single points with any moment along the normal. Each listed charge's lowest state in the main cell was tested by our DFT code's search for lower electronic states. A charged cell is corrected to a lone defect by our own form of the dielectric-slab correction (after Komsa and others, Phys. Rev. X 4, 031044), with r²SCAN+rVV10's static polarisabilities and the far atoms' potentials. The large cell has 162 sites. VASP 6.6.1 repeated r²SCAN+rVV10's structures as single points.", "lab_check_and_known_error": "This kind missed its lab check for levels, sites and ionisation energies, and passed it for the type of doping. The levels were measured by tunnelling in Mo and W dichalcogenides on substrates, while these sheets are free, and are themselves uncertain by 0.1 to 0.35 eV. With spin–orbit shifts added, HSE06's one-electron levels missed 21 measured depths by 0.30 eV on average (14% of the gap, against a mark of 10%), mostly by being shallower, and ordered 87% of clearly different pairs rightly. Its charge transition levels missed 12 by 0.29 eV (15%), the screened hybrid's by 0.27 (14%), and both ordered only 55% rightly. HSE06 had the measured type of doping in 24 of 26 cases, and the site, shape or spin in 10 of 14, some of them measured on thicker crystals, and two hosts' ionisation energies missed by 3% on average. Before doubtful measurements were set aside those were 25 of 29, 10 of 15 and, for three hosts, 6%. No formation energy was checked against a measurement. In r²SCAN+rVV10, and mostly in Mo and W dichalcogenides, a cell about twice as large moved formation energies and levels by 0.02 eV on average (under 1% of the mean energy or gap), though a shallow carrier's can move by 0.2. In that functional VASP repeated 49 formation energies to 0.02 eV on average (0.7% of their mean size), and 99 levels to under 0.01 eV (0.3% of the gap). In 59 cases from across this kind, a search with three times the starts found an HSE06 state that was over 0.1 eV lower (4% of a typical gap) at 10 of 195 charges, by up to 0.85 eV, though at none in a Mo or W dichalcogenide.", "definitions": "A defect counts as named while its guests stay near their sites and no other atom leaves its own by most of a bond. Other defects of the same atoms, such as swaps, weren't searched in full. Charge transition levels are thermodynamic, between the lowest shapes and spins found at each charge, and include the weakly screened energy of charging a sheet in vacuum. Of the band gaps, only the screened hybrid's and G₀W₀'s have that energy too, so a level just beyond another method's edge (a negative depth) can be inside a free sheet's gap. The screened hybrid's depths can be a few tenths of an eV too large, as its gap is mostly wider than G₀W₀'s and lacks spin–orbit coupling. A substrate or a dielectric would narrow the gap, and make donors and acceptors shallower. A carrier spreads over the cell if its mean weight on the outer half of the atoms is over 60% of that on all. A charge that is only such a carrier isn't counted, and a method that doesn't hold a charge has no value for its levels. A defect that is positive at mid-gap acts as a donor, and one that is negative as an acceptor, while a neutral one may still be a deep trap. There two charges are given where a level lies within 0.1 eV, and a neutral defect's spread carrier counts as given up. The screening length is 2π times the in-plane polarisability. One-electron levels are Kohn–Sham eigenvalues above that method's valence band, aligned by the far atoms with no charge correction. They're among the ten bands on either side of the last filled one, less those that spread over the cell. Without spin or spin–orbit coupling each holds two electrons. HSE06's solid reservoirs have r²SCAN+rVV10's cells, which are scaled to its own minimum unless they hold layers, chains or molecules. In a limit that is rich in one of the host's elements, the monolayer sets the other's, and no further compound is considered. A method in which the monolayer is unstable against its elements has no such limits. Heights count from the bent sheet, and nearest atoms are in Å from the defect's middle, with z along the normal. Moments are Hirshfeld's. A small v is a vacancy.", "notes": ["At the charge +2, r²SCAN+rVV10 didn't hold a further hole at the defect.", "At the charge +1, r²SCAN+rVV10 didn't hold a further hole at the defect.", "In r²SCAN+rVV10 the level to the charge -1 lies well inside the conduction band, and isn't listed.", "In r²SCAN+rVV10 the level to the charge -2 lies well inside the conduction band, and isn't listed."], "host_values": {"lattice_constants_Å": {"HSE06": [4.08], "r²SCAN+rVV10": [4.071], "rev-vdW-DF2": [4.098]}, "bonds_in_HSE06_Å": {"Sb–Sb": [2.85]}, "band_gap_eV": {"HSE06": 1.8, "screened hybrid": 2.53, "r²SCAN+rVV10": 1.5, "rev-vdW-DF2": 1.22, "r²SCAN+rVV10 with spin–orbit coupling": 1.23, "G₀W₀ from r²SCAN, on HSE06's structure": 2.48}, "valence_band_from_the_vacuum_eV": {"HSE06": -5.24, "screened hybrid": -5.63, "r²SCAN+rVV10": -5.07, "rev-vdW-DF2": -4.96, "r²SCAN+rVV10 with spin–orbit coupling": -4.8}, "static_screening_length_in_r²SCAN+rVV10_Å": 31.1}, "formation_energy_when_neutral_eV": {"from solid As (R-3m) and solid Sb (R-3m)": {"HSE06": -0.02, "r²SCAN+rVV10": -0.04, "rev-vdW-DF2": -0.03, "r²SCAN+rVV10 in the large cell": -0.04}, "with Sb from the monolayer itself": {"HSE06": 0.04, "r²SCAN+rVV10": 0.15, "rev-vdW-DF2": 0.17}}, "charge_with_the_Fermi_level_at_mid_gap": {"HSE06": "0", "screened hybrid": "0", "r²SCAN+rVV10": "0", "rev-vdW-DF2": "0"}, "charges_stable_within_the_gap": {"HSE06": [0], "screened hybrid": [0]}, "charge_transition_levels": [], "agreement_of_the_methods": "HSE06, r²SCAN+rVV10 and rev-vdW-DF2 all put the formation energy from the elements within 0.15 eV of zero. HSE06, screened hybrid, r²SCAN+rVV10 and rev-vdW-DF2 agree on its charge at mid-gap.", "states": [{"charge": 0, "method": "HSE06", "net_spin_μB": 0, "structure": "One As lies 0.12 Å inwards from a site of Sb, with 3 Sb at 2.68 Å.", "Bader_charges_e": ["As -0.38"], "one_electron_levels_in_the_gap_eV": {"HSE06": [], "r²SCAN+rVV10 with spin–orbit coupling": []}, "nearest_atoms": ["As 0.00 0.00 0.71", "Sb -1.95 -1.11 -0.75", "Sb 1.94 -1.11 -0.76", "Sb 0.00 2.25 -0.74", "Sb 2.02 3.49 0.85", "Sb -2.01 -3.50 0.82", "Sb -4.04 0.01 0.84", "Sb -2.03 3.49 0.85", "Sb 4.04 0.01 0.83", "Sb 2.01 -3.50 0.81"]}], "lowest_neutral_shapes_of_the_search": [{"method": "r²SCAN+rVV10, roughly, in the small cell", "above_the_lowest_eV": 0.0, "net_spin_μB": 0, "structure": "One As lies 0.15 Å inwards from a site of Sb, with 3 Sb at 2.67 (×2) and 2.69 Å."}, {"method": "r²SCAN+rVV10, roughly, in the small cell", "above_the_lowest_eV": 1.32, "net_spin_μB": 0, "structure": "One As lies 0.15 Å outwards and 1.19 Å sideways from a site of Sb, with 3 Sb at 2.59, 2.71 and 2.79 Å. From it, that site's other neighbours are 1 Sb at 4.28 Å. Of the host's atoms, these have drawn together: Sb–Sb from 4.07 to 2.99 Å. Of the host's atoms, these have drawn apart: Sb–Sb from 2.86 to 4.16 Å. The sheet bends by 0.3 Å across the cell."}, {"method": "r²SCAN+rVV10, roughly, in the small cell", "above_the_lowest_eV": 1.4, "net_spin_μB": 0, "structure": "One As lies 0.47 Å inwards and 0.26 Å sideways from a site of Sb, with 3 Sb at 2.65, 2.70 and 2.73 Å. Of the host's atoms, these have drawn together: Sb–Sb from 4.07 to 2.98 Å and Sb–Sb from 4.07 to 3.02 Å. Of the host's atoms, these have drawn apart: Sb–Sb from 2.86 to 4.30 Å (×2). The sheet bends by 0.4 Å across the cell."}], "run_times": ["r²SCAN+rVV10 single point in our DFT code (24 atoms): 11 s on 4 vCPUs (AMD EPYC).", "r²SCAN+rVV10 rough relaxations of the search, up to eight in turn, in our DFT code, 13 runs (24 atoms): 22 to 892 s each on 4 vCPUs (AMD EPYC 9755).", "relaxations with a learned potential, and not DFT (24 atoms): 2 s on one shared H100.", "r²SCAN+rVV10 single point in our DFT code, 3 runs (72 atoms): 31 to 71 s each on 16 vCPUs (AMD EPYC, AMD EPYC 9755).", "r²SCAN+rVV10 relaxation in our DFT code, 14 runs (72 atoms): 104 to 900 s each on 16 vCPUs (AMD EPYC 9755, Intel Xeon 6975P-C).", "HSE06 single point in our DFT code (72 atoms): 15 s on one H200.", "HSE06 relaxation in our DFT code (72 atoms): 25 s on one H100.", "HSE06 search for a lower electronic state in our DFT code (72 atoms): 37 s on one H100.", "r²SCAN+rVV10 search for a lower electronic state in our DFT code (72 atoms): 210 s on 16 vCPUs (AMD EPYC 9755).", "screened hybrid single point in our DFT code (72 atoms): 30 s on one H200.", "screened hybrid single point with a search for a lower electronic state in our DFT code (72 atoms): 42 s on one H100.", "rev-vdW-DF2 single point in our DFT code (72 atoms): 29 s on 16 vCPUs (AMD EPYC).", "rev-vdW-DF2 relaxation with a search for a lower electronic state in our DFT code (72 atoms): 92 s on 16 vCPUs (AMD EPYC 9755).", "r²SCAN+rVV10 spin–orbit single point in our DFT code (72 atoms): 15 s on one H200.", "r²SCAN+rVV10 spin–orbit single point with a search for a lower electronic state in our DFT code (72 atoms): 14 s on one H100.", "r²SCAN+rVV10 single point in our DFT code (162 atoms): 12 s on one H200.", "r²SCAN+rVV10 relaxation in our DFT code (162 atoms): 33 s on one H100."]}